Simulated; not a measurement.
{"formula": "Ti3In2Al", "space_group": "P4/mmm", "property": "a calculation that gave no result", "of": {"calculation": "the spins' linear response", "settings": {"transition": "Néel", "functional": "r2SCAN"}}, "method": {"name": "the spins' linear response, for the crystal as relaxed in r²SCAN", "program": "dft"}, "notes": ["The remaining notes are on the crystal's structure and ground state.", "r²SCAN can give a metal moments that are too large, or that the real one lacks, and can choose the wrong order."], "caution": "The crystal's structure or ground state is in some doubt; see the notes after the results.", "structure": {"cell": {"a": 2.932, "c": 12.635}, "sites": [["Ti", "1a", 0, 0, 0], ["Ti", "2g", 0, 0, 0.3502], ["In", "2h", 0.5, 0.5, 0.1747], ["Al", "1d", 0.5, 0.5, 0.5]], "relaxed_in": "r²SCAN", "starting_structure": "a calculated one from the Alexandria database"}, "ground_state": {"method": "r²SCAN", "program": "dft", "energy_above_hull_meV_per_atom": 3, "magnetic_order": "antiferromagnetic", "kind_of_order_is_decided_in_this_method": false}, "notes_on_the_results": {"notes": ["The calculation in r²SCAN gave no ordering temperature. The response couldn't be completed, as happens where a moment dies on the finer mesh or the state is unstable, so there are no values.", "The remaining notes are on the crystal's structure and ground state.", "The magnetic order is undecided, since the lowest states are too close to rank with confidence."]}, "run_times": {"this_calculation": ["r²SCAN single point (12 atoms, 98 k-points, spin-polarised, light settings): 12 s on 4 vCPUs (AMD EPYC).", "r²SCAN single point with exchange couplings, stopped by an error (12 atoms, 450 k-points, spin-polarised): 3.4 min on 16 vCPUs (AMD EPYC).", "Together these used 55 vCPU-minutes."]}}